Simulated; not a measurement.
{"material": "amorphous Si₃₉B₂₈Al₂₀Zr₁₃ oxide", "family": "silicate glasses and oxynitrides", "design": {"base": "Si", "second": "Al", "second_percent": 20, "third": "B", "third_percent": 28, "fourth": "Zr", "fourth_percent": 13, "nitrogen": 0}, "nominal_atomic_percent": {"Al": 7.25, "B": 10.14, "O": 63.77, "Si": 14.13, "Zr": 4.71}, "method": "One cell of this glass, which learned potentials quenched from the melt and DFT then relaxed. One cell's values scatter about the glass's. Springs kept the hot anions from pairing. So fast a quench leaves more disorder than a real glass has, and the composition may really crystallise or unmix. VASP then calculated the cells in r²SCAN+rVV10 at one k-point, without spin. A cell counts as relaxed if no force is over 0.15 eV/Å. A learned potential proposes how the ions follow a strain or a field, and directions in which it slides are pinned. That can leave one cell's modulus a fifth too high. The moduli are Voigt's averages, an upper bound. Neighbours are counted within 1.32 times the cation's usual distance to its three nearest anions, and their means are over the cations. The mean bond length averages each kind of bond's median. The formation energy is from the elements' crystals and molecules, whose runs had their own cutoff and k-meshes, with no correction. The electrons' responses are plain r²SCAN's. The spectrum is of independent electrons on a finer mesh, with the empty bands raised by HSE06's shift. Tauc's line is fitted where α is 30,000 to 200,000 per cm, and no gap is given where it ends well below the cells' lowest transitions. The index is at 633 nm, from ε∞ in a finite field, with that spectrum's dispersion.", "check_against_measurements": {"summary": "Against measurements on dense films and bulk glasses of oxides and oxynitrides, this method's mean error, and its root-mean-square error in a change, were: density 1% low and 5% (45 cases); Young's modulus 18% low and 21% (29 cases); index 1% high and 3% (34 cases); dielectric constant κ 3% low and 37% (76 cases); Tauc gap 13% low and 23% (31 cases, and 1 with no value). Over amorphous materials of all sorts, they were 1% high and 2% for 50 bond lengths, and 1% high and 13% for 53 coordination numbers. No formation energy or thermal conductivity was compared.", "properties": {"density": {"bar": "met", "least_change_taken_as_resolved": "12%"}, "Young's modulus": {"bar": "missed, with an error in a change of 21% (23% among films), against a bar of 11% and 64% for predicting no change", "least_change_taken_as_resolved": "26%"}, "refractive index": {"bar": "missed, with an error in a change of 4.1% among films, against a bar of 3.5% and 19% for predicting no change", "least_change_taken_as_resolved": "7%"}, "dielectric constant κ": {"bar": "missed, with an error in a change of 37% (45% among films), against a bar of 15% and 90% for predicting no change", "least_change_taken_as_resolved": "57%"}, "Tauc gap": {"bar": "missed, with an error in a change of 23%, against a bar of 9% and 39% for predicting no change", "least_change_taken_as_resolved": "26%"}, "mean bond length": {"bar": "missed, with an error in a change of 2.7% among films, against a bar of 2% and 22% for predicting no change", "least_change_taken_as_resolved": "4%"}, "mean coordination number": {"bar": "missed, with an error in a change of 13% (15% among films), against a bar of 10% and 69% for predicting no change", "least_change_taken_as_resolved": "17%"}}}, "atoms_in_the_cell": {"Al": 7, "B": 11, "O": 65, "Si": 14, "Zr": 5}, "density_g_per_cm3": 2.759, "mean_coordination": 4.027, "mean_bond_length_angstrom": 1.708, "formation_energy_ev_per_atom": -2.979, "static_dielectric_constant": 5.988, "refractive_index": 1.609, "tauc_gap_ev": 5.647, "electronic_dielectric_constant": 2.549, "hse06_gap_between_levels_at_gamma_ev": 5.944, "failures": ["It gave no elastic constants. They came out unstable, which this method's noise can cause."], "structure_from_the_learned_potential": {"cubic_cell_side_angstrom": 10.985, "positions_angstrom": {"Al": [[9.403, 4.185, 3.629], [1.691, 9.922, 6.209], [5.755, 1.388, 2.97], [2.719, 9.23, 10.82], [9.471, 7.436, 3.88], [6.847, 7.052, 7.401], [6.899, 1.603, 0.199]], "B": [[9.484, 7.52, 8.161], [5.655, 4.385, 7.211], [3.335, 0.447, 8.177], [5.142, 8.769, 0.872], [2.515, 1.642, 6.227], [1.716, 10.599, 3.343], [3.345, 4.661, 10.657], [7.101, 3.574, 2.015], [9.323, 4.083, 7.975], [7.602, 10.596, 9.523], [3.763, 10.796, 1.763]], "O": [[6.053, 3.307, 7.892], [2.999, 10.892, 0.44], [2.993, 10.852, 2.957], [6.156, 10.973, 3.787], [10.118, 4.347, 6.845], [9.562, 10.279, 0.991], [3.584, 4.198, 3.894], [7.018, 10.965, 10.696], [6.868, 10.353, 8.4], [1.268, 2.112, 6.217], [2.814, 6.189, 2.485], [7.049, 2.151, 1.912], [9.293, 10.491, 3.538], [0.601, 9.916, 7.549], [0.619, 6.031, 0.846], [7.785, 7.101, 3.334], [4.286, 4.617, 9.672], [1.38, 10.586, 4.666], [5.614, 2.646, 4.103], [6.209, 6.17, 10.359], [6.459, 4.284, 1.028], [5.43, 6.113, 3.334], [10.209, 8.185, 2.512], [2.838, 3.592, 0.304], [10.453, 7.992, 9.009], [4.642, 9.679, 1.726], [5.525, 2.357, 10.406], [8.166, 7.672, 8.331], [5.077, 4.407, 5.999], [5.497, 8.162, 7.957], [5.886, 5.608, 7.925], [0.736, 10.433, 2.393], [5.645, 8.48, 4.347], [9.654, 2.86, 4.691], [3.212, 6.36, 7.715], [9.726, 2.751, 8.389], [3.543, 6.524, 5.046], [8.36, 4.729, 8.571], [6.264, 8.086, 1.184], [9.871, 8.56, 5.153], [7.642, 9.712, 5.522], [8.07, 2.714, 10.416], [2.184, 8.527, 9.283], [10.386, 4.07, 10.572], [3.594, 2.247, 5.736], [3.005, 6.007, 10.902], [2.98, 1.443, 8.986], [10.369, 4.232, 2.223], [10.4, 1.427, 10.626], [9.906, 5.759, 4.589], [5.28, 10.235, 6.259], [9.682, 0.24, 6.037], [4.568, 1.113, 1.676], [2.359, 8.375, 6.253], [2.04, 8.236, 1.066], [6.941, 6.658, 5.724], [0.488, 10.094, 10.161], [4.404, 8.464, 10.679], [9.912, 6.824, 7.063], [8.973, 10.584, 9.405], [8.925, 5.951, 0.76], [7.776, 4.276, 2.94], [4.214, 10.467, 8.577], [2.776, 0.373, 6.873], [1.192, 5.919, 6.025]], "Si": [[9.665, 2.73, 10.079], [3.812, 5.781, 3.666], [10.229, 9.795, 2.391], [0.69, 9.055, 8.887], [6.428, 7.085, 4.276], [6.156, 9.903, 4.925], [2.569, 6.813, 6.304], [4.476, 3.339, 4.938], [9.171, 10.01, 5.09], [5.487, 9.804, 7.795], [10.307, 5.092, 0.88], [2.043, 6.669, 1.151], [10.089, 10.808, 10.571], [10.59, 5.775, 6.124]], "Zr": [[6.492, 4.229, 9.67], [4.375, 6.773, 9.268], [7.068, 6.302, 1.316], [10.303, 2.047, 6.272], [3.666, 1.819, 10.845]]}}, "structure_relaxed_by_dft": {"cubic_cell_side_angstrom": 10.975, "positions_angstrom": {"Al": [[9.405, 4.179, 3.626], [1.682, 9.92, 6.207], [5.765, 1.397, 2.972], [2.716, 9.238, 10.8], [9.469, 7.417, 3.879], [6.839, 7.036, 7.406], [6.881, 1.599, 0.204]], "B": [[9.47, 7.506, 8.164], [5.633, 4.375, 7.208], [3.335, 0.445, 8.17], [5.156, 8.782, 0.859], [2.508, 1.636, 6.221], [1.716, 10.601, 3.34], [3.343, 4.672, 10.657], [7.097, 3.584, 2.023], [9.303, 4.082, 7.969], [7.599, 10.578, 9.506], [3.769, 10.794, 1.765]], "O": [[6.033, 3.294, 7.89], [2.996, 10.889, 0.439], [2.999, 10.849, 2.959], [6.169, 0.002, 3.793], [10.11, 4.337, 6.846], [9.55, 10.241, 0.988], [3.568, 4.197, 3.881], [7.015, 10.958, 10.678], [6.863, 10.344, 8.379], [1.258, 2.11, 6.233], [2.805, 6.208, 2.487], [7.042, 2.158, 1.907], [9.293, 10.459, 3.54], [0.593, 9.914, 7.546], [0.628, 6.026, 0.828], [7.787, 7.09, 3.327], [4.278, 4.616, 9.663], [1.378, 10.586, 4.664], [5.613, 2.663, 4.091], [6.188, 6.174, 10.352], [6.459, 4.302, 1.034], [5.423, 6.105, 3.323], [10.23, 8.161, 2.521], [2.832, 3.613, 0.334], [10.458, 7.968, 9.004], [4.657, 9.685, 1.724], [5.509, 2.362, 10.408], [8.151, 7.663, 8.344], [5.048, 4.404, 5.998], [5.492, 8.152, 7.953], [5.872, 5.602, 7.924], [0.738, 10.432, 2.384], [5.646, 8.471, 4.316], [9.659, 2.855, 4.689], [3.207, 6.342, 7.706], [9.695, 2.742, 8.384], [3.539, 6.525, 5.039], [8.338, 4.732, 8.561], [6.293, 8.113, 1.161], [9.878, 8.533, 5.16], [7.638, 9.671, 5.513], [8.051, 2.713, 10.413], [2.192, 8.518, 9.266], [10.379, 4.058, 10.556], [3.582, 2.236, 5.712], [3.015, 6.025, 10.897], [2.99, 1.45, 8.979], [10.365, 4.231, 2.216], [10.373, 1.416, 10.624], [9.894, 5.745, 4.585], [5.273, 10.214, 6.245], [9.675, 0.221, 6.044], [4.578, 1.122, 1.678], [2.345, 8.37, 6.252], [2.033, 8.25, 1.056], [6.924, 6.65, 5.723], [0.5, 10.081, 10.154], [4.404, 8.474, 10.667], [9.885, 6.802, 7.063], [8.972, 10.549, 9.393], [8.932, 5.951, 0.736], [7.776, 4.272, 2.956], [4.209, 10.448, 8.57], [2.77, 0.366, 6.869], [1.186, 5.917, 6.02]], "Si": [[9.644, 2.721, 10.069], [3.805, 5.78, 3.658], [10.232, 9.772, 2.387], [0.693, 9.042, 8.878], [6.427, 7.071, 4.266], [6.154, 9.887, 4.913], [2.564, 6.807, 6.299], [4.462, 3.336, 4.928], [9.171, 9.982, 5.095], [5.482, 9.792, 7.784], [10.309, 5.085, 0.868], [2.042, 6.682, 1.147], [10.082, 10.783, 10.564], [10.574, 5.764, 6.12]], "Zr": [[6.481, 4.224, 9.664], [4.362, 6.781, 9.263], [7.079, 6.325, 1.289], [10.284, 2.039, 6.28], [3.652, 1.835, 10.849]]}}, "run_times": ["melt and quench on the learned potential PET-MAD-S 1.6 (with VASP's single points, to correct its pressure), 6 runs (97 to 102 atoms): 4,687 to 6,573 s each on 4 vCPUs (AMD EPYC, Intel Xeon).", "r²SCAN+rVV10 relaxation in VASP, 6 runs (97 to 102 atoms): 284 to 1,100 s each on 16 vCPUs (AMD EPYC, Intel Xeon).", "r²SCAN response to a field in VASP, 4 runs (97 to 102 atoms): 1,317 to 1,697 s each on 16 vCPUs (AMD EPYC).", "r²SCAN response to a field in VASP (again, by damped steps, as the Born charges had missed their sum rule) (102 atoms): 2,266 s on 16 vCPUs (AMD EPYC).", "r²SCAN+rVV10 force constants in VASP, 4 runs (97 to 102 atoms): 572 to 922 s each on 16 vCPUs (AMD EPYC).", "r²SCAN+rVV10 elastic constants in VASP, 5 runs (97 to 102 atoms): 688 to 1,039 s each on 16 vCPUs (AMD EPYC, Intel Xeon).", "HSE06 levels in VASP, 4 runs (97 to 102 atoms): 160 to 218 s each on 16 vCPUs (AMD EPYC).", "r²SCAN optical spectrum in VASP, 4 runs (97 to 102 atoms): 642 to 811 s each on 16 vCPUs (AMD EPYC).", "r²SCAN+rVV10 elastic constants in VASP, with no result: 1,102 s on 16 vCPUs (AMD EPYC)."]}